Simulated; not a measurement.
{"formula": "MgAlBO4", "space_group": "Pnma", "property": "shifts of the vibrations at Γ with pressure", "method": {"name": "harmonic modes at Γ, from force constants by perturbation theory in r²SCAN, in cells with 2% less and more volume, with the shape and atoms relaxed", "program": "The DFT code, with our own scripts for the modes and their slopes", "known_error": "In our tests on 14 insulators without moments, half of 62 measured slopes, all under 10 cm⁻¹ per GPa, were met within 0.4, and nine in ten within 1.1."}, "notes": ["A Grüneisen parameter is −d ln ν/d ln V, and a slope is that times the frequency over the bulk modulus, both at zero pressure and 0 K.", "In our tests, two codes' Grüneisen parameters differed by up to 0.15 for lines above 170 cm⁻¹, and mostly by up to 0.4 for those from 90 to 150, and none under 90 was compared. For a line near 90 cm⁻¹ that pressure softens fast, they were −5.9 and −4.4.", "Polar modes are taken at their transverse frequencies.", "The remaining notes are on the crystal's structure and ground state.", "The gap in r²SCAN is typically 20 to 30% too narrow, by our tests."], "values": {"highest_mode_slope_cm-1_per_GPa": 4.5, "highest_mode_gruneisen_parameter": 0.73, "least_gruneisen_parameter_of_modes_from_50_cm-1": 0.56, "modes": [{"frequency_cm-1": 136, "symmetry": "Au", "allowed_in": "neither Raman nor infrared", "gruneisen_parameter": 1.4, "slope_cm-1_per_GPa": 1.1, "kinetic_energy_and_motion": "O 54%, Al 32%; shifts BO₄ groups"}, {"frequency_cm-1": 153, "symmetry": "B3u", "allowed_in": "infrared", "gruneisen_parameter": 2.3, "slope_cm-1_per_GPa": 2.0, "kinetic_energy_and_motion": "O 51%, Al 34%; shifts BO₄ groups"}, {"frequency_cm-1": 224, "symmetry": "B1u", "allowed_in": "infrared", "gruneisen_parameter": 2.09, "slope_cm-1_per_GPa": 2.7, "kinetic_energy_and_motion": "O 55%, Al 29%; shifts BO₄ groups"}, {"frequency_cm-1": 226, "symmetry": "B3g", "allowed_in": "Raman", "gruneisen_parameter": 0.9, "slope_cm-1_per_GPa": 1.2, "kinetic_energy_and_motion": "Mg 68%, O 28%"}, {"frequency_cm-1": 233, "symmetry": "Ag", "allowed_in": "Raman", "gruneisen_parameter": 1.45, "slope_cm-1_per_GPa": 1.9, "kinetic_energy_and_motion": "Mg 69%, O 28%"}, {"frequency_cm-1": 244, "symmetry": "Au", "allowed_in": "neither Raman nor infrared", "gruneisen_parameter": 2.52, "slope_cm-1_per_GPa": 3.5, "kinetic_energy_and_motion": "Al 83%; stretches Al–O"}, {"frequency_cm-1": 256, "symmetry": "B2u", "allowed_in": "infrared", "gruneisen_parameter": 3.1, "slope_cm-1_per_GPa": 4.5, "kinetic_energy_and_motion": "Al 91%; stretches Al–O"}, {"frequency_cm-1": 274, "symmetry": "Au", "allowed_in": "neither Raman nor infrared", "gruneisen_parameter": 0.95, "slope_cm-1_per_GPa": 1.5, "kinetic_energy_and_motion": "Al 50%, O 36%"}, {"frequency_cm-1": 274, "symmetry": "B2g", "allowed_in": "Raman", "gruneisen_parameter": 1.38, "slope_cm-1_per_GPa": 2.1, "kinetic_energy_and_motion": "Mg 59%, O 30%"}, {"frequency_cm-1": 283, "symmetry": "B2u", "allowed_in": "infrared", "gruneisen_parameter": 0.71, "slope_cm-1_per_GPa": 1.1, "kinetic_energy_and_motion": "Al 36%, Mg 33%, O 31%"}, {"frequency_cm-1": 293, "symmetry": "Ag", "allowed_in": "Raman", "gruneisen_parameter": 1.35, "slope_cm-1_per_GPa": 2.2, "kinetic_energy_and_motion": "Mg 61%, O 28%"}, {"frequency_cm-1": 297, "symmetry": "B1u", "allowed_in": "infrared", "gruneisen_parameter": 2.01, "slope_cm-1_per_GPa": 3.4, "kinetic_energy_and_motion": "Mg 75%, Al 20%"}, {"frequency_cm-1": 304, "symmetry": "B3u", "allowed_in": "infrared", "gruneisen_parameter": 1.87, "slope_cm-1_per_GPa": 3.2, "kinetic_energy_and_motion": "Mg 82%"}, {"frequency_cm-1": 318, "symmetry": "B1g", "allowed_in": "Raman", "gruneisen_parameter": 1.63, "slope_cm-1_per_GPa": 3.0, "kinetic_energy_and_motion": "Mg 54%, O 38%"}, {"frequency_cm-1": 327, "symmetry": "B2u", "allowed_in": "infrared", "gruneisen_parameter": 1.08, "slope_cm-1_per_GPa": 2.0, "kinetic_energy_and_motion": "Al 35%, Mg 33%, O 28%"}, {"frequency_cm-1": 329, "symmetry": "B2g", "allowed_in": "Raman", "gruneisen_parameter": 1.47, "slope_cm-1_per_GPa": 2.8, "kinetic_energy_and_motion": "Mg 51%, O 44%"}, {"frequency_cm-1": 334, "symmetry": "B1u", "allowed_in": "infrared", "gruneisen_parameter": 1.58, "slope_cm-1_per_GPa": 3.0, "kinetic_energy_and_motion": "Mg 74%"}, {"frequency_cm-1": 359, "symmetry": "Au", "allowed_in": "neither Raman nor infrared", "gruneisen_parameter": 1.57, "slope_cm-1_per_GPa": 3.2, "kinetic_energy_and_motion": "Mg 50%, O 35%"}, {"frequency_cm-1": 374, "symmetry": "Ag", "allowed_in": "Raman", "gruneisen_parameter": 1.73, "slope_cm-1_per_GPa": 3.7, "kinetic_energy_and_motion": "O 76%, Mg 15%; shifts BO₄ groups"}, {"frequency_cm-1": 381, "symmetry": "B3u", "allowed_in": "infrared", "gruneisen_parameter": 2.23, "slope_cm-1_per_GPa": 4.8, "kinetic_energy_and_motion": "Mg 61%, O 37%"}, {"frequency_cm-1": 382, "symmetry": "B3g", "allowed_in": "Raman", "gruneisen_parameter": 1.32, "slope_cm-1_per_GPa": 2.9, "kinetic_energy_and_motion": "O 93%; turns BO₄ groups"}, {"frequency_cm-1": 384, "symmetry": "B2g", "allowed_in": "Raman", "gruneisen_parameter": 1.56, "slope_cm-1_per_GPa": 3.4, "kinetic_energy_and_motion": "O 89%; shifts BO₄ groups"}, {"frequency_cm-1": 385, "symmetry": "B1g", "allowed_in": "Raman", "gruneisen_parameter": 1.56, "slope_cm-1_per_GPa": 3.4, "kinetic_energy_and_motion": "O 68%, Mg 27%"}, {"frequency_cm-1": 400, "symmetry": "Ag", "allowed_in": "Raman", "gruneisen_parameter": 1.74, "slope_cm-1_per_GPa": 3.9, "kinetic_energy_and_motion": "O 57%, Mg 39%"}, {"frequency_cm-1": 405, "symmetry": "B3g", "allowed_in": "Raman", "gruneisen_parameter": 1.48, "slope_cm-1_per_GPa": 3.4, "kinetic_energy_and_motion": "O 74%, Mg 17%"}, {"frequency_cm-1": 411, "symmetry": "Ag", "allowed_in": "Raman", "gruneisen_parameter": 1.12, "slope_cm-1_per_GPa": 2.6, "kinetic_energy_and_motion": "O 91%"}, {"frequency_cm-1": 415, "symmetry": "B1u", "allowed_in": "infrared", "gruneisen_parameter": 1.65, "slope_cm-1_per_GPa": 3.9, "kinetic_energy_and_motion": "O 44%, Al 31%, B 17%"}, {"frequency_cm-1": 416, "symmetry": "B1g", "allowed_in": "Raman", "gruneisen_parameter": 1.07, "slope_cm-1_per_GPa": 2.5, "kinetic_energy_and_motion": "O 84%; turns BO₄ groups"}, {"frequency_cm-1": 420, "symmetry": "B2g", "allowed_in": "Raman", "gruneisen_parameter": 1.37, "slope_cm-1_per_GPa": 3.3, "kinetic_energy_and_motion": "O 74%, Mg 23%"}, {"frequency_cm-1": 423, "symmetry": "B3u", "allowed_in": "infrared", "gruneisen_parameter": 1.55, "slope_cm-1_per_GPa": 3.7, "kinetic_energy_and_motion": "Al 49%, O 20%, B 17%"}, {"frequency_cm-1": 455, "symmetry": "B2u", "allowed_in": "infrared", "gruneisen_parameter": 1.64, "slope_cm-1_per_GPa": 4.2, "kinetic_energy_and_motion": "O 73%, Al 19%; turns BO₄ groups"}, {"frequency_cm-1": 456, "symmetry": "Au", "allowed_in": "neither Raman nor infrared", "gruneisen_parameter": 1.27, "slope_cm-1_per_GPa": 3.3, "kinetic_energy_and_motion": "O 65%, Mg 18%, Al 17%"}, {"frequency_cm-1": 466, "symmetry": "B1g", "allowed_in": "Raman", "gruneisen_parameter": 1.26, "slope_cm-1_per_GPa": 3.3, "kinetic_energy_and_motion": "O 87%; turns BO₄ groups"}, {"frequency_cm-1": 466, "symmetry": "B2g", "allowed_in": "Raman", "gruneisen_parameter": 0.91, "slope_cm-1_per_GPa": 2.4, "kinetic_energy_and_motion": "O 75%, Mg 25%"}, {"frequency_cm-1": 470, "symmetry": "B3g", "allowed_in": "Raman", "gruneisen_parameter": 1.47, "slope_cm-1_per_GPa": 3.9, "kinetic_energy_and_motion": "O 84%"}, {"frequency_cm-1": 476, "symmetry": "B3u", "allowed_in": "infrared", "gruneisen_parameter": 1.2, "slope_cm-1_per_GPa": 3.2, "kinetic_energy_and_motion": "Al 71%, O 23%; stretches Al–O"}, {"frequency_cm-1": 481, "symmetry": "B1u", "allowed_in": "infrared", "gruneisen_parameter": 1.13, "slope_cm-1_per_GPa": 3.1, "kinetic_energy_and_motion": "Al 53%, O 40%"}, {"frequency_cm-1": 482, "symmetry": "B3u", "allowed_in": "infrared", "gruneisen_parameter": 0.97, "slope_cm-1_per_GPa": 2.7, "kinetic_energy_and_motion": "O 83%; bends BO₄ groups"}, {"frequency_cm-1": 482, "symmetry": "Ag", "allowed_in": "Raman", "gruneisen_parameter": 1.48, "slope_cm-1_per_GPa": 4.1, "kinetic_energy_and_motion": "O 78%, B 15%"}, {"frequency_cm-1": 487, "symmetry": "B1u", "allowed_in": "infrared", "gruneisen_parameter": 0.95, "slope_cm-1_per_GPa": 2.6, "kinetic_energy_and_motion": "O 62%, Al 28%; bends BO₄ groups"}, {"frequency_cm-1": 494, "symmetry": "B2g", "allowed_in": "Raman", "gruneisen_parameter": 1.36, "slope_cm-1_per_GPa": 3.8, "kinetic_energy_and_motion": "O 54%, Mg 28%, B 18%"}, {"frequency_cm-1": 501, "symmetry": "B2u", "allowed_in": "infrared", "gruneisen_parameter": 0.95, "slope_cm-1_per_GPa": 2.7, "kinetic_energy_and_motion": "Al 51%, O 47%; stretches Al–O"}, {"frequency_cm-1": 503, "symmetry": "Au", "allowed_in": "neither Raman nor infrared", "gruneisen_parameter": 1.01, "slope_cm-1_per_GPa": 2.9, "kinetic_energy_and_motion": "O 52%, Al 48%; stretches Al–O"}, {"frequency_cm-1": 526, "symmetry": "B1g", "allowed_in": "Raman", "gruneisen_parameter": 0.83, "slope_cm-1_per_GPa": 2.5, "kinetic_energy_and_motion": "O 99%; bends BO₄ groups"}, {"frequency_cm-1": 543, "symmetry": "Au", "allowed_in": "neither Raman nor infrared", "gruneisen_parameter": 1.32, "slope_cm-1_per_GPa": 4.1, "kinetic_energy_and_motion": "O 68%, Al 27%; stretches Al–O"}, {"frequency_cm-1": 547, "symmetry": "B1u", "allowed_in": "infrared", "gruneisen_parameter": 1.17, "slope_cm-1_per_GPa": 3.6, "kinetic_energy_and_motion": "O 93%"}, {"frequency_cm-1": 551, "symmetry": "B2u", "allowed_in": "infrared", "gruneisen_parameter": 1.47, "slope_cm-1_per_GPa": 4.6, "kinetic_energy_and_motion": "O 75%, Al 18%; turns BO₄ groups"}, {"frequency_cm-1": 555, "symmetry": "B3g", "allowed_in": "Raman", "gruneisen_parameter": 0.96, "slope_cm-1_per_GPa": 3.0, "kinetic_energy_and_motion": "O 99%; bends BO₄ groups"}, {"frequency_cm-1": 567, "symmetry": "B3u", "allowed_in": "infrared", "gruneisen_parameter": 1.19, "slope_cm-1_per_GPa": 3.8, "kinetic_energy_and_motion": "O 86%"}, {"frequency_cm-1": 571, "symmetry": "Au", "allowed_in": "neither Raman nor infrared", "gruneisen_parameter": 0.82, "slope_cm-1_per_GPa": 2.7, "kinetic_energy_and_motion": "O 84%; bends BO₄ groups"}, {"frequency_cm-1": 584, "symmetry": "B3u", "allowed_in": "infrared", "gruneisen_parameter": 0.97, "slope_cm-1_per_GPa": 3.2, "kinetic_energy_and_motion": "O 53%, Al 44%"}, {"frequency_cm-1": 584, "symmetry": "B2u", "allowed_in": "infrared", "gruneisen_parameter": 0.74, "slope_cm-1_per_GPa": 2.5, "kinetic_energy_and_motion": "O 90%; bends BO₄ groups"}, {"frequency_cm-1": 605, "symmetry": "B1u", "allowed_in": "infrared", "gruneisen_parameter": 0.95, "slope_cm-1_per_GPa": 3.3, "kinetic_energy_and_motion": "O 67%, Al 16%; bends BO₄ groups"}, {"frequency_cm-1": 609, "symmetry": "B2g", "allowed_in": "Raman", "gruneisen_parameter": 1.3, "slope_cm-1_per_GPa": 4.5, "kinetic_energy_and_motion": "O 87%"}, {"frequency_cm-1": 610, "symmetry": "Ag", "allowed_in": "Raman", "gruneisen_parameter": 1.28, "slope_cm-1_per_GPa": 4.4, "kinetic_energy_and_motion": "O 94%; bends BO₄ groups"}, {"frequency_cm-1": 698, "symmetry": "B3u", "allowed_in": "infrared", "gruneisen_parameter": 0.76, "slope_cm-1_per_GPa": 3.0, "kinetic_energy_and_motion": "O 55%, Al 33%; bends BO₄ groups"}, {"frequency_cm-1": 699, "symmetry": "B1u", "allowed_in": "infrared", "gruneisen_parameter": 0.85, "slope_cm-1_per_GPa": 3.4, "kinetic_energy_and_motion": "Al 63%, O 36%; stretches Al–O"}, {"frequency_cm-1": 708, "symmetry": "B2u", "allowed_in": "infrared", "gruneisen_parameter": 0.83, "slope_cm-1_per_GPa": 3.3, "kinetic_energy_and_motion": "O 81%, Al 16%; bends BO₄ groups"}, {"frequency_cm-1": 708, "symmetry": "B3g", "allowed_in": "Raman", "gruneisen_parameter": 0.81, "slope_cm-1_per_GPa": 3.2, "kinetic_energy_and_motion": "O 99%; bends BO₄ groups"}, {"frequency_cm-1": 711, "symmetry": "B1g", "allowed_in": "Raman", "gruneisen_parameter": 0.8, "slope_cm-1_per_GPa": 3.2, "kinetic_energy_and_motion": "O 99%; bends BO₄ groups"}, {"frequency_cm-1": 713, "symmetry": "Au", "allowed_in": "neither Raman nor infrared", "gruneisen_parameter": 0.82, "slope_cm-1_per_GPa": 3.3, "kinetic_energy_and_motion": "O 81%; bends BO₄ groups"}, {"frequency_cm-1": 749, "symmetry": "Ag", "allowed_in": "Raman", "gruneisen_parameter": 0.59, "slope_cm-1_per_GPa": 2.5, "kinetic_energy_and_motion": "O 62%, B 38%"}, {"frequency_cm-1": 778, "symmetry": "B1u", "allowed_in": "infrared", "gruneisen_parameter": 0.75, "slope_cm-1_per_GPa": 3.3, "kinetic_energy_and_motion": "O 90%; bends BO₄ groups"}, {"frequency_cm-1": 783, "symmetry": "B3u", "allowed_in": "infrared", "gruneisen_parameter": 0.8, "slope_cm-1_per_GPa": 3.6, "kinetic_energy_and_motion": "O 92%; bends BO₄ groups"}, {"frequency_cm-1": 783, "symmetry": "B2g", "allowed_in": "Raman", "gruneisen_parameter": 0.68, "slope_cm-1_per_GPa": 3.0, "kinetic_energy_and_motion": "O 68%, B 32%"}, {"frequency_cm-1": 795, "symmetry": "Ag", "allowed_in": "Raman", "gruneisen_parameter": 0.7, "slope_cm-1_per_GPa": 3.2, "kinetic_energy_and_motion": "O 90%; bends BO₄ groups"}, {"frequency_cm-1": 803, "symmetry": "B3u", "allowed_in": "infrared", "gruneisen_parameter": 0.68, "slope_cm-1_per_GPa": 3.1, "kinetic_energy_and_motion": "O 77%; stretches B–O"}, {"frequency_cm-1": 803, "symmetry": "B2g", "allowed_in": "Raman", "gruneisen_parameter": 0.66, "slope_cm-1_per_GPa": 3.0, "kinetic_energy_and_motion": "O 89%; bends BO₄ groups"}, {"frequency_cm-1": 815, "symmetry": "B1u", "allowed_in": "infrared", "gruneisen_parameter": 0.74, "slope_cm-1_per_GPa": 3.4, "kinetic_energy_and_motion": "O 91%; stretches B–O symmetrically"}, {"frequency_cm-1": 864, "symmetry": "Ag", "allowed_in": "Raman", "gruneisen_parameter": 0.62, "slope_cm-1_per_GPa": 3.1, "kinetic_energy_and_motion": "O 73%, B 26%; stretches B–O"}, {"frequency_cm-1": 874, "symmetry": "B2g", "allowed_in": "Raman", "gruneisen_parameter": 0.64, "slope_cm-1_per_GPa": 3.2, "kinetic_energy_and_motion": "O 70%, B 27%; stretches B–O"}, {"frequency_cm-1": 901, "symmetry": "B3u", "allowed_in": "infrared", "gruneisen_parameter": 0.56, "slope_cm-1_per_GPa": 2.9, "kinetic_energy_and_motion": "O 42%, B 41%, Al 16%; stretches B–O antisymmetrically"}, {"frequency_cm-1": 922, "symmetry": "B2u", "allowed_in": "infrared", "gruneisen_parameter": 0.62, "slope_cm-1_per_GPa": 3.2, "kinetic_energy_and_motion": "B 77%, O 18%; stretches B–O antisymmetrically"}, {"frequency_cm-1": 945, "symmetry": "B3g", "allowed_in": "Raman", "gruneisen_parameter": 0.57, "slope_cm-1_per_GPa": 3.1, "kinetic_energy_and_motion": "B 78%, O 22%; stretches B–O antisymmetrically"}, {"frequency_cm-1": 980, "symmetry": "Au", "allowed_in": "neither Raman nor infrared", "gruneisen_parameter": 0.59, "slope_cm-1_per_GPa": 3.3, "kinetic_energy_and_motion": "B 73%, O 20%; stretches B–O antisymmetrically"}, {"frequency_cm-1": 999, "symmetry": "B1g", "allowed_in": "Raman", "gruneisen_parameter": 0.56, "slope_cm-1_per_GPa": 3.2, "kinetic_energy_and_motion": "B 74%, O 24%; stretches B–O antisymmetrically"}, {"frequency_cm-1": 1003, "symmetry": "B1u", "allowed_in": "infrared", "gruneisen_parameter": 0.62, "slope_cm-1_per_GPa": 3.5, "kinetic_energy_and_motion": "B 54%, O 33%; stretches B–O antisymmetrically"}, {"frequency_cm-1": 1045, "symmetry": "Ag", "allowed_in": "Raman", "gruneisen_parameter": 0.78, "slope_cm-1_per_GPa": 4.7, "kinetic_energy_and_motion": "B 77%, O 22%; stretches B–O antisymmetrically"}, {"frequency_cm-1": 1055, "symmetry": "B2g", "allowed_in": "Raman", "gruneisen_parameter": 0.77, "slope_cm-1_per_GPa": 4.6, "kinetic_energy_and_motion": "B 78%, O 22%; stretches B–O antisymmetrically"}, {"frequency_cm-1": 1083, "symmetry": "B1u", "allowed_in": "infrared", "gruneisen_parameter": 0.7, "slope_cm-1_per_GPa": 4.3, "kinetic_energy_and_motion": "B 74%, O 23%; stretches B–O antisymmetrically"}, {"frequency_cm-1": 1089, "symmetry": "B3u", "allowed_in": "infrared", "gruneisen_parameter": 0.73, "slope_cm-1_per_GPa": 4.5, "kinetic_energy_and_motion": "B 79%, O 18%; stretches B–O antisymmetrically"}], "bulk_modulus_GPa": 176, "percent_change_of_axes_for_1_percent_of_volume": {"a": 0.47, "b": 0.3, "c": 0.24}}, "structure": {"cell": {"a": 9.867, "b": 5.673, "c": 4.325}, "sites": [["Mg", "4c", 0.2243, 0.25, 0.4858], ["Al", "4a", 0, 0, 0], ["B", "4c", 0.4128, 0.25, 0.9086], ["O", "4c", 0.056, 0.25, 0.756], ["O", "4c", 0.4193, 0.25, 0.2404], ["O", "8d", 0.1489, 0.5387, 0.2649]], "relaxed_in": "r²SCAN", "starting_structure": "a measured one from the Crystallography Open Database"}, "ground_state": {"method": "r²SCAN", "program": "dft", "energy_above_hull_meV_per_atom": 0, "magnetic_order": "none"}, "notes_on_the_results": {"notes": ["A separate calculation of its harmonic spectrum, by frozen waves, found no imaginary mode at its own wavevectors."]}, "run_times": {"this_property": ["r²SCAN relaxation in a fixed cell, 6 runs (28 atoms, 168 k-points): from 9 s (2 steps) to 22 s (5 steps) on 16 vCPUs (AMD EPYC), summing to 95 s.", "r²SCAN DFPT Γ-point phonons with their ground state, 3 runs (28 atoms, 40 k-points): 35 to 43 s each on 16 vCPUs (Intel Xeon), summing to 2.0 min.", "Together these used 57 vCPU-minutes."]}}